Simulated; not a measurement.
{"formula": "Cs2NaTlSb2", "space_group": "Ibam", "property": "relaxed structure and formation energy", "method": {"name": "r²SCAN+rVV10", "program": "dft"}, "notes": ["A learned potential took the relaxation's first steps, and DFT finished it. No distortion of lower symmetry was looked for, except any that an order of spins or orbitals brings, so the crystal may be unstable against one.", "The values with spin–orbit coupling rest on a further run, with no atom moved. All the others leave it out.", "The hull is built from a list of measured and predicted phases of these elements, in the same method. Most of those were relaxed by a learned potential and then loosely by DFT, which in a few left the potential's cell as it was.", "Without spin–orbit coupling, which lowers free atoms of Tl, Pb, Bi and Po, the cohesive energy is too high.", "The formation energy is relative to bcc Cs, bcc Na, hcp Tl and rhombohedral Sb.", "Our list of phases has no other structure of this formula, so none was compared.", "Its two gaps alone don't show whether spin–orbit coupling has inverted the bands.", "With spin–orbit coupling a gap in r²SCAN+rVV10 is usually too narrow, unless the bands are inverted, so it needn't be nearer the real one than the gap without."], "caution": "Some of these results are doubtful; see the notes after them.", "values": {"formation_energy_eV_per_atom": -0.54, "energy_above_hull_meV_per_atom": 0, "cohesive_energy_eV_per_atom": 2.31, "band_gap_eV": 0.4, "gap_is_direct": false, "least_direct_gap_eV": 0.5, "density_g_per_cm3": 5.18, "volume_Å3_per_atom": 39.32, "magnetic_order": "none", "formation_energy_with_spin_orbit_eV_per_atom": -0.546, "band_gap_with_spin_orbit_eV": 0.26, "least_direct_gap_with_spin_orbit_eV": 0.36, "dimensions_of_bonding": 3, "is_polar": false, "nearest_neighbours_Å": {"Tl–Sb": 2.99, "Na–Sb": 3.21, "Cs–Sb": 3.81}, "neighbours": {"Cs": "5 Sb at 3.81 to 4.03 Å, 2 Na at 3.89 Å, 2 Tl at 3.96 Å and 4 Cs at 4.61 Å [1 more Sb at 4.58 Å]", "Na": "4 Sb at 3.21 Å, 2 Tl at 3.70 Å, 2 Na at 3.71 Å and 4 Cs at 3.89 Å", "Tl": "4 Sb at 2.99 Å, 2 Na at 3.70 Å, 2 Tl at 3.71 Å and 4 Cs at 3.96 Å", "Sb": "2 Tl at 2.99 Å, 2 Na at 3.21 Å and 5 Cs at 3.81 to 4.03 Å [1 more Cs at 4.58 Å]"}, "lowest_mixture_of_other_formulas": [{"formula": "Cs3Tl3Sb2", "space_group": "Cmcm", "share_of_atoms": 0.444, "formation_energy_eV_per_atom": -0.409, "structure_is_from": "OQMD"}, {"formula": "CsSb", "space_group": "P2_12_12_1", "share_of_atoms": 0.333, "formation_energy_eV_per_atom": -0.621, "structure_is_from": "the Materials Project"}, {"formula": "Na3Sb", "space_group": "P6_3/mmc", "share_of_atoms": 0.222, "formation_energy_eV_per_atom": -0.56, "structure_is_from": "the Materials Project"}], "energy_above_that_mixture_meV_per_atom": -27}, "structure": {"cell": {"a": 7.41, "b": 17.164, "c": 7.42}, "sites": [["Cs", "8j", 0.24, 0.1702, 0], ["Na", "4a", 0, 0, 0.25], ["Tl", "4b", 0.5, 0, 0.25], ["Sb", "8j", 0.2247, 0.4041, 0]], "relaxed_in": "r²SCAN+rVV10", "before_relaxation": {"source": "a calculated one from the Open Quantum Materials Database", "space_group": "Ibam", "cell": {"a": 7.484, "b": 17.56, "c": 7.521}, "sites": [["Cs", "8j", 0.2417, 0.1696, 0], ["Na", "4a", 0, 0, 0.25], ["Tl", "4b", 0.5, 0, 0.25], ["Sb", "8j", 0.2246, 0.4039, 0]]}}, "notes_on_the_results": {"notes": ["With a gap as narrow as this crystal's, r²SCAN+rVV10 can put the wrong valley lowest, as it does in Ge.", "The relaxed crystal is itself among the listed phases, one from Alexandria.", "No moments survive from a start with parallel spins.", "The band gap is indirect, from the zone-boundary point k = (0, 1, 0) to Γ. The least direct gap lies at Γ. Here k is in the reciprocal axes of the conventional cell.", "In r²SCAN+rVV10, a gap as narrow as this crystal's is often half the real one, or less."], "on_the_method": {"known_error": "On compounds with a large volume per atom in our tests, it missed measured formation enthalpies by 0.06 eV per atom and volumes by 1.7% on average. Its competing phases and elements may have used any of our builds. Put on one zero, their energies agreed within 0.13 meV per atom in nine of ten, but about one magnetic run in fifty ended in another state."}}, "run_times": {"relaxation_and_ground_state": ["The learned potential PET-MAD, first guess at the structure, which DFT may not use (12 atoms): 13 s on 4 vCPUs (AMD EPYC).", "r²SCAN+rVV10 single point, 4 runs (12 atoms): from 16 s (32 k-points, light settings) to 30 s (32 k-points, spin-polarised, light settings) on 4 vCPUs (Intel Xeon), summing to 83 s.", "r²SCAN+rVV10 relaxation, 2 runs (12 atoms): 12 s (75 k-points, 2 steps) and 13 s (36 k-points, 6 steps) on 16 vCPUs (Intel Xeon).", "r²SCAN+rVV10 single point with band energies (12 atoms, 72 k-points, bands at 55 k-points): 32 s on 16 vCPUs (Intel Xeon).", "r²SCAN+rVV10 single point with band energies (12 atoms, 72 k-points, bands at 8 k-points): 31 s on 4 vCPUs (Intel Xeon).", "r²SCAN+rVV10+SOC single point with band energies, 2 runs (12 atoms, 32 k-points): 23 s (with a search for the band edges over many further k-points) and 29 s (bands at 11 k-points) on 16 vCPUs (Intel Xeon).", "Together these used 38 vCPU-minutes."]}}